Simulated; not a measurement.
{"formula": "SrCaGaSi", "space_group": "Amm2", "property": "orbital make-up of the electronic states", "method": {"name": "r²SCAN, with Löwdin's projections of the states", "program": "our DFT code", "known_error": "In our tests on 61 crystals, our DFT code and VASP agreed within 0.05 eV on a centre and 1 point on a share nine times in ten, but another choice of orbitals often changes a share by 10 to 60% of itself, and typically moves a centre by 0.1 eV, or by 0.3 for an early metal's d and 0.7 for a metal's p."}, "notes": ["Our DFT code projects the states on free atoms' orbitals, made orthogonal by Löwdin's method, and our own script averages over energy, so counts and shares are approximate.", "A shell's centre is the mean energy of the middle 80% of its filled states, over all its element's atoms, and its marks are the means around their 10% and 90% points. Its count includes its share of the bonds, so a formally empty shell has one too.", "Energies are from the Fermi level, and states are counted down to −17 eV. A shell may have gaps between its marks, so its centre is a mean and needn't be a level. Weight in a distant band can pull a mark far out, and the centre too.", "Densities of states are of both spins, and are converged to about 5%, except beside narrow peaks and in dips. Those at the Fermi level are averaged over about 0.1 eV, so beside a steep edge they take in its tail.", "The rest of the states lies in shells that aren't named, such as most elements' outer s, or in no orbital, as between the atoms. Most metals' empty p shells aren't projected on, so their neighbours' counts and shares take in part of that weight.", "The empty d shells of Sr and Ca are projected on for the shares, and not for the counts.", "The d shells of Sr and Ca are wide enough to take in part of the neighbours' states, so their weight at the Fermi level can be too high."], "structure": {"cell": {"a": 4.154, "b": 4.571, "c": 11.503}, "sites": [["Sr", "2a", 0, 0, 0], ["Ca", "2b", 0.5, 0, 0.2784], ["Ga", "2a", 0, 0, 0.7103], ["Si", "2b", 0.5, 0, 0.5821]], "relaxed_in": "r²SCAN", "starting_structure": "a calculated one from the Alexandria database"}, "values": {"filled_shells": {"Ga 4s": {"electrons_per_atom": 1.4, "centre_eV": -6.02, "lower_mark_eV": -8.7, "upper_mark_eV": -2.5}, "Ga 4p": {"electrons_per_atom": 2.9, "centre_eV": -1.81, "lower_mark_eV": -5.9, "upper_mark_eV": -0.4}, "Si 3p": {"electrons_per_atom": 3.6, "centre_eV": -1.84, "lower_mark_eV": -4.8, "upper_mark_eV": -0.6}}, "states_at_the_fermi_level_per_eV_per_atom": 0.31, "mean_states_per_eV_per_atom_in_ranges_from_the_fermi_level": {"−1.5 to 0 eV": 0.64, "−0.3 to 0 eV": 0.39, "0 to 0.3 eV": 0.28, "0 to 1.5 eV": 0.45}, "shares_at_the_fermi_level_percent": {"Ga 4p": 33, "Ca 3d": 24, "Sr 4d": 22, "Si 3p": 16, "Ga 4s": 1, "the rest": 5}, "states_at_the_fermi_level_per_eV_per_atom_of_its_element": {"Sr 4d": 0.27, "Ca 3d": 0.3, "Ga 4s": 0.011, "Ga 4p": 0.41, "Si 3p": 0.2}}, "ground_state": {"method": "r²SCAN", "program": "our DFT code", "energy_above_hull_meV_per_atom": 24, "magnetic_order": "none"}, "notes_on_the_results": {"notes": ["Within 1.5 eV of the Fermi level the density of states, per eV and atom and averaged over about 0.1 eV, is highest (1.11) at −0.90 eV. It stays above half of that from −1.38 to −0.68 eV. Within 1.5 eV of the Fermi level it is lowest (0.27) at +0.20 eV."]}, "run_times": {"this_property": ["Our DFT code, r²SCAN single point with density of states, 2 runs (4 atoms, 9×9×9 k-mesh, 16×16×16 k-mesh for the density of states): 18 to 24 s each on 16 vCPUs (AMD EPYC).", "Of these, the runs added for the analysis of the shells (methods run: r²SCAN) used 4.8 vCPU-minutes.", "Of these, the runs added for the analysis of the Fermi level (methods run: r²SCAN) used 6.4 vCPU-minutes.", "A calculation may also rest on runs that weren't added for it."]}}